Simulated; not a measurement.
{"formula": "ZrIr4Si2", "space_group": "Pnma", "property": "relaxed structure and formation energy", "method": {"name": "r²SCAN", "program": "our DFT code", "known_error": "On alloys and other crystals with few anions or none in our tests, it missed measured formation enthalpies by 0.05 eV per atom and volumes by 1.5% on average. Its competing phases and elements may have used any of our builds. Put on one zero, their energies agreed within 0.13 meV per atom in nine of ten, but about one magnetic run in fifty ended in another state."}, "notes": ["A learned potential took the relaxation's first steps, and DFT finished it. No distortion of lower symmetry was looked for, except any that an order of spins or orbitals brings, so the crystal may be unstable against one.", "The values with spin–orbit coupling rest on a further run, with no atom moved. All the others leave it out. In our tests on six compounds, our DFT code and VASP differed by 0.01 eV per atom on average in the coupling's effect on the formation energy.", "The hull is built from a list of measured and predicted phases of these elements, in the same method. Most of those were relaxed by a learned potential and then loosely by DFT, which in a few left the potential's cell as it was.", "In our tests the cohesive energies of 22 transition metals missed by 0.4 eV per atom on average, and a compound carries its elements' errors in proportion.", "The states at the Fermi level are averaged over about 0.1 eV.", "A label such as Ir1 counts that element's sites, in the structure's order.", "The formation energy is relative to ω-Zr (lower in r²SCAN than its usual form), fcc Ir and diamond Si.", "Our list of phases has no other structure of this formula, so none was compared."], "structure": {"cell": {"a": 11.515, "b": 4.01, "c": 8.816}, "sites": [["Zr", "4c", 0.1751, 0.25, 0.1432], ["Ir", "4c", 0.1644, 0.25, 0.4914], ["Ir", "4c", 0.2266, 0.25, 0.8035], ["Ir", "4c", 0.443, 0.25, 0.1688], ["Ir", "4c", 0.5001, 0.25, 0.6127], ["Si", "4c", 0.3632, 0.25, 0.4157], ["Si", "4c", 0.4316, 0.25, 0.8771]], "relaxed_in": "r²SCAN", "before_relaxation": {"source": "a guess, made by putting other elements into another crystal's structure, and relaxing or resizing it with learned potentials", "space_group": "Pnma", "cell": {"a": 11.467, "b": 4.033, "c": 8.826}, "sites": [["Zr", "4c", 0.1751, 0.25, 0.139], ["Ir", "4c", 0.1628, 0.25, 0.4879], ["Ir", "4c", 0.2262, 0.25, 0.8004], ["Ir", "4c", 0.4402, 0.25, 0.1712], ["Ir", "4c", 0.4996, 0.25, 0.6126], ["Si", "4c", 0.3628, 0.25, 0.4162], ["Si", "4c", 0.4332, 0.25, 0.8774]]}}, "values": {"formation_energy_eV_per_atom": -0.87, "energy_above_hull_meV_per_atom": 22, "cohesive_energy_eV_per_atom": 7.09, "band_gap_eV": 0.0, "states_at_fermi_level_per_eV_per_atom": 0.47, "unenhanced_sommerfeld_coefficient_mJ_per_K2_per_mol_of_atoms": 1.1, "density_g_per_cm3": 14.95, "volume_Å3_per_atom": 14.54, "magnetic_order": "none", "formation_energy_with_spin_orbit_eV_per_atom": -0.847, "band_gap_with_spin_orbit_eV": 0.0, "states_at_fermi_level_with_spin_orbit_per_eV_per_atom": 0.47, "dimensions_of_bonding": 3, "is_polar": false, "nearest_neighbours_Å": {"Ir–Si": 2.34, "Zr–Ir": 2.7}, "neighbours": {"Zr": "11 Ir at 2.70 to 3.14 Å and 4 Si (2 at 2.87 and 2 at 3.13 Å)", "Ir1": "4 Si (1 at 2.39, 2 at 2.50 and 1 at 2.92 Å), 6 Ir at 2.83 to 2.91 Å and 3 Zr (2 at 3.04 and 1 at 3.07 Å)", "Ir2": "3 Si (1 at 2.45 and 2 at 2.46 Å), 3 Zr (2 at 2.70 and 1 at 3.05 Å) and 6 Ir at 2.71 to 3.04 Å", "Ir3": "4 Si (1 at 2.36, 2 at 2.50 and 1 at 2.58 Å), 7 Ir at 2.83 to 3.04 Å and 2 Zr at 3.09 and 3.14 Å", "Ir4": "4 Si (1 at 2.34, 1 at 2.46 and 2 at 2.56 Å), 5 Ir (1 at 2.71, 2 at 2.82 and 2 at 2.86 Å) and 3 Zr (2 at 2.86 and 1 at 3.02 Å) [distorted cuboctahedron]", "Si1": "7 Ir at 2.34 to 2.56 Å and 2 Zr at 2.87 Å", "Si2": "8 Ir (7 at 2.45 to 2.58 and 1 at 2.92 Å) and 2 Zr at 3.13 Å"}, "shortest_distances_of_other_pairs_Å": {"Si–Si": 3.35}, "lowest_mixture_of_other_formulas": [{"formula": "Zr2Ir12Si7", "space_group": "P-3", "share_of_atoms": 0.632, "formation_energy_eV_per_atom": -0.843, "structure_is_by_analogy": true}, {"formula": "Zr3Ir7Si4", "space_group": "C2/m", "share_of_atoms": 0.263, "formation_energy_eV_per_atom": -1.044, "structure_is_by_analogy": true}, {"formula": "ZrIr3", "space_group": "Pm-3m", "share_of_atoms": 0.105, "formation_energy_eV_per_atom": -0.802, "structure_is_from": "the Materials Project"}], "energy_above_that_mixture_meV_per_atom": 22}, "notes_on_the_results": {"notes": ["The relaxed crystal is itself among the listed phases, one built by analogy with a form of ScIr₄Si₂.", "No lower state came from starting with parallel or opposed spins."]}, "run_times": {"relaxation_and_ground_state": ["The learned potential PET-MAD, first guess at the structure, which DFT may not use (28 atoms): 12 s on 4 vCPUs (Intel Xeon).", "Our DFT code, r²SCAN single point (28 atoms, 24 k-points, spin-polarised): 57 s on 4 vCPUs (Intel Xeon).", "Our DFT code, r²SCAN single point, 12 runs: from 11 s to 83 s (both of those: 28 atoms, 84 k-points, spin-polarised, light settings) on 16 vCPUs, summing to 7.0 min.", "Our DFT code, r²SCAN relaxation (28 atoms, 120 k-points, 7 steps): 20 s on 16 vCPUs (AMD EPYC).", "Our DFT code, r²SCAN single point with band energies (28 atoms, 120 k-points, bands at 135 k-points): 40 s on 16 vCPUs (Intel Xeon).", "Our DFT code, r²SCAN single point with density of states (28 atoms, 48 k-points, 384-point k-mesh for the density of states): 43 s on 16 vCPUs (Intel Xeon).", "Our DFT code, r²SCAN+SOC single point with density of states (28 atoms, 48 k-points, 384-point k-mesh for the density of states): 77 s on 16 vCPUs (Intel Xeon).", "Together these used 2.7 vCPU-hours."]}}